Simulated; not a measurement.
{"material": "amorphous Si₂Sm₂O₇ on GaN", "family": "amorphous insulators on GaN and silicon carbide", "design": {"channel": "GaN", "host": "Si", "guest": "Sm", "share": 0.5, "nitrogen": 0}, "what": "one cell of amorphous Si₂Sm₂O₇", "formula": "Sm20O70Si20", "method": "Quenched from the melt with the learned potential PET-MAD, which also gave the vibrations, and relaxed with its cell in r²SCAN (our DFT code). The gap with vibrations is from one snapshot, so its difference from the gap at rest is noisy. A gap is at Γ. It passes over one filled level for every 20 anions, and up to as many empty ones that are spread over fewer than ten atoms. The optical permittivity is from r²SCAN in VASP.", "check_against_measurements": {"summary": "Barriers for holes were compared with 18 photoemission values from three groups, mostly of simple oxides on GaN. A change of insulator within one group's values was 0.63 eV off, against 1.03 eV for predicting no change, but among the metal oxides alone it was hardly better than predicting no change. Barriers for electrons failed the same check (1.6 eV off, no better than no change), and oxynitrides, the interface's own dipole and the other properties are unchecked.", "properties": {"barrier for holes": {"bar": "missed, with an error in a change of 0.63 eV, where 0.5 was allowed and predicting no change gives 1.03", "least_change_taken_as_resolved": "0.65 eV"}}, "failed": {"barrier for electrons": "an error in a change of 1.63 eV, against a bar of 0.50 and 1.60 for predicting no change"}}, "known_limit": "Against 12 measured cases on GaN and SiC, ten of this method's conduction edges were within about 0.8 eV, as often high as low. MgO's was about 3 eV too low, and that of an oxide of Al and Ti 1.5 eV too high. So a change in the barrier for electrons between insulators was no better than predicting none. Where our DFT code holds a lanthanide's 4f shell in the core, it uses pslibrary's PAW files with an added f projector. That projector was set by agreement with VASP, so a repeat in VASP isn't wholly independent.", "caveats": ["The learned potential treated Sm as Y. DFT has Sm with its 4f shell in the core, so the edges leave out any 4f levels.", "By our own rule, a cell is partly crystallised if its cations' strongest Bragg peak is over half a perfect crystal's. Glassy ones have 0.15 to 0.4 of it, and some lie between.", "The hybrid's gaps of these glasses can miss those of real films by about 2 eV either way. Silica's is 9.9 eV against a measured 8.9 (Afanas'ev and Stesmans, 2000), and MgO's barriers on GaN are 2.3 eV for holes and 0.1 for electrons, against a measured 1.2 and 2.8 (Supardan and colleagues, 2019)."], "quench_ps": 14.1, "partly_crystallised": false, "density_g_cm3": 4.867, "optical_permittivity_zz": 3.014, "gap_ev": {"r2scan": 4.831, "hse06": 5.885, "dielectric_dependent_pbe0": 7.397, "dielectric_dependent_pbe0_with_vibrations": 7.009}, "cations": {"Si": {"anions_around": 4.0, "median_bond_angstrom": 1.631}, "Sm": {"anions_around": 6.65, "median_bond_angstrom": 2.382}}, "largest_force_left_ev_angstrom": 0.021, "structure_from_learned_potential": {"lattice_angstrom": [[11.586, 0.0, 0.0], [0.0, 11.586, 0.0], [0.0, 0.0, 11.586]], "sites_fractional": [["O", 0.0163, 0.1033, 0.308], ["Sm", 0.179, 0.0483, 0.182], ["O", 0.3188, 0.7508, 0.4059], ["O", 0.6198, 0.4471, 0.197], ["O", 0.377, 0.1894, 0.0825], ["Sm", 0.3623, 0.8788, 0.0185], ["Sm", 0.587, 0.5945, 0.0909], ["Sm", 0.8834, 0.8231, 0.6789], ["Sm", 0.503, 0.7297, 0.3574], ["O", 0.3977, 0.3899, 0.7744], ["Si", 0.0023, 0.6238, 0.787], ["O", 0.4049, 0.196, 0.5577], ["O", 0.1235, 0.2094, 0.0812], ["O", 0.4074, 0.131, 0.8361], ["O", 0.3028, 0.3926, 0.971], ["O", 0.5089, 0.9193, 0.344], ["Si", 0.4321, 0.4131, 0.917], ["O", 0.7151, 0.7937, 0.7803], ["O", 0.5992, 0.4346, 0.5693], ["O", 0.9036, 0.9675, 0.7884], ["Si", 0.7198, 0.0199, 0.5422], ["Si", 0.3782, 0.2446, 0.2103], ["Si", 0.0071, 0.1474, 0.0354], ["O", 0.7091, 0.036, 0.3961], ["O", 0.0602, 0.5729, 0.3916], ["O", 0.7434, 0.2077, 0.921], ["O", 0.0082, 0.014, 0.0796], ["Si", 0.2582, 0.4246, 0.7579], ["O", 0.3025, 0.7667, 0.6843], ["O", 0.6914, 0.7994, 0.3411], ["Sm", 0.4749, 0.0572, 0.6718], ["Si", 0.6265, 0.3183, 0.239], ["O", 0.0209, 0.7612, 0.8057], ["O", 0.4447, 0.5937, 0.2304], ["O", 0.0629, 0.5673, 0.6756], ["Sm", 0.0567, 0.9388, 0.8935], ["O", 0.0203, 0.5608, 0.9112], ["Si", 0.7265, 0.6514, 0.8055], ["O", 0.4295, 0.5779, 0.6274], ["O", 0.0636, 0.0572, 0.521], ["Si", 0.2474, 0.8313, 0.317], ["O", 0.9335, 0.7174, 0.5207], ["O", 0.3453, 0.4991, 0.4151], ["O", 0.6243, 0.598, 0.7278], ["Sm", 0.7683, 0.327, 0.5328], ["Si", 0.2287, 0.8838, 0.6521], ["Si", 0.0205, 0.162, 0.4396], ["Si", 0.806, 0.7359, 0.2796], ["O", 0.8933, 0.2943, 0.6767], ["O", 0.8563, 0.6244, 0.7566], ["O", 0.5045, 0.8287, 0.8638], ["Sm", 0.0462, 0.3776, 0.6202], ["O", 0.8387, 0.6155, 0.347], ["Si", 0.5687, 0.5709, 0.5987], ["Sm", 0.4136, 0.3801, 0.5526], ["O", 0.0078, 0.1454, 0.896], ["O", 0.8427, 0.9513, 0.5464], ["O", 0.2266, 0.0049, 0.9957], ["O", 0.1798, 0.9526, 0.7607], ["O", 0.9017, 0.834, 0.2871], ["O", 0.1666, 0.3239, 0.7855], ["O", 0.6271, 0.0186, 0.8134], ["O", 0.8928, 0.2087, 0.0954], ["Sm", 0.8423, 0.1411, 0.7733], ["Si", 0.9276, 0.5955, 0.4535], ["O", 0.2474, 0.5521, 0.813], ["O", 0.295, 0.166, 0.2921], ["O", 0.5162, 0.9903, 0.0545], ["O", 0.1946, 0.9522, 0.3637], ["O", 0.3214, 0.9724, 0.5908], ["Sm", 0.8244, 0.1416, 0.274], ["O", 0.6893, 0.9678, 0.1946], ["Si", 0.7805, 0.2764, 0.0347], ["Sm", 0.4046, 0.6717, 0.8095], ["O", 0.2427, 0.4396, 0.6163], ["O", 0.1341, 0.8222, 0.5656], ["Sm", 0.0111, 0.8905, 0.4308], ["O", 0.3412, 0.3807, 0.2153], ["O", 0.7658, 0.6836, 0.1557], ["O", 0.5476, 0.7832, 0.1317], ["O", 0.226, 0.5648, 0.2249], ["Sm", 0.1996, 0.5612, 0.0015], ["O", 0.5368, 0.3359, 0.955], ["O", 0.6071, 0.9515, 0.5802], ["Si", 0.1037, 0.6225, 0.2657], ["O", 0.8898, 0.2086, 0.443], ["Sm", 0.5464, 0.1513, 0.9575], ["O", 0.2969, 0.8689, 0.1934], ["O", 0.716, 0.2917, 0.3429], ["O", 0.0328, 0.601, 0.1492], ["O", 0.811, 0.4084, 0.0326], ["O", 0.5997, 0.6565, 0.4983], ["Sm", 0.2489, 0.1948, 0.9265], ["Si", 0.6423, 0.9331, 0.325], ["Sm", 0.8777, 0.5747, 0.0439], ["Si", 0.3464, 0.5057, 0.2762], ["O", 0.7192, 0.1457, 0.6066], ["Si", 0.6147, 0.9, 0.0929], ["O", 0.4676, 0.5473, 0.9431], ["O", 0.7167, 0.6196, 0.9378], ["O", 0.1148, 0.2612, 0.4732], ["O", 0.5074, 0.2498, 0.2688], ["O", 0.2878, 0.7177, 0.9643], ["Sm", 0.2582, 0.1083, 0.4731], ["Si", 0.6331, 0.8868, 0.8566], ["O", 0.8995, 0.4746, 0.5166], ["O", 0.6845, 0.2346, 0.1337], ["Sm", 0.2381, 0.6369, 0.5594], ["O", 0.1254, 0.7588, 0.2958], ["O", 0.6989, 0.8811, 0.9822]]}, "structure_after_r2scan": {"lattice_angstrom": [[11.945, 0.198, 0.122], [0.198, 11.482, -0.392], [0.122, -0.392, 11.683]], "sites_fractional": [["O", 0.0347, 0.0827, 0.317], ["Sm", 0.1912, 0.0694, 0.1945], ["O", 0.3268, 0.749, 0.3829], ["O", 0.6133, 0.448, 0.2407], ["O", 0.3718, 0.1636, 0.1118], ["Sm", 0.3441, 0.894, 0.9927], ["Sm", 0.5828, 0.5437, 0.0781], ["Sm", 0.844, 0.8375, 0.6673], ["Sm", 0.5155, 0.7135, 0.3464], ["O", 0.4027, 0.3669, 0.7821], ["Si", 0.9866, 0.6311, 0.7734], ["O", 0.4196, 0.1879, 0.5702], ["O", 0.1086, 0.2226, 0.0962], ["O", 0.3983, 0.1056, 0.8612], ["O", 0.2859, 0.3763, 0.971], ["O", 0.5126, 0.9136, 0.364], ["Si", 0.4124, 0.398, 0.9245], ["O", 0.7013, 0.7803, 0.7841], ["O", 0.6042, 0.4264, 0.5453], ["O", 0.895, 0.9841, 0.7815], ["Si", 0.7359, 0.0357, 0.5436], ["Si", 0.3823, 0.244, 0.229], ["Si", 0.9947, 0.1687, 0.0475], ["O", 0.7031, 0.0395, 0.4053], ["O", 0.0716, 0.5875, 0.38], ["O", 0.7386, 0.219, 0.9275], ["O", 0.9703, 0.0395, 0.0899], ["Si", 0.2748, 0.4006, 0.7366], ["O", 0.3115, 0.761, 0.6843], ["O", 0.7035, 0.8033, 0.3486], ["Sm", 0.4856, 0.0502, 0.6833], ["Si", 0.6279, 0.3128, 0.2576], ["O", 0.9847, 0.7703, 0.7977], ["O", 0.4378, 0.5864, 0.209], ["O", 0.0655, 0.5809, 0.6661], ["Sm", 0.034, 0.9403, 0.8963], ["O", 0.0112, 0.5696, 0.8935], ["Si", 0.7224, 0.6378, 0.7986], ["O", 0.4353, 0.5604, 0.6133], ["O", 0.0697, 0.0762, 0.5361], ["Si", 0.2575, 0.8355, 0.3052], ["O", 0.9398, 0.7307, 0.5188], ["O", 0.3426, 0.509, 0.3981], ["O", 0.622, 0.5819, 0.7218], ["Sm", 0.7816, 0.3383, 0.5195], ["Si", 0.2375, 0.88, 0.6631], ["Si", 0.0251, 0.1628, 0.4403], ["Si", 0.8226, 0.7662, 0.2758], ["O", 0.9023, 0.3153, 0.6706], ["O", 0.8479, 0.6118, 0.741], ["O", 0.4978, 0.8176, 0.8643], ["Sm", 0.0552, 0.3878, 0.6117], ["O", 0.8681, 0.6438, 0.3282], ["Si", 0.5709, 0.5614, 0.5896], ["Sm", 0.4318, 0.3612, 0.4999], ["O", 0.0068, 0.1613, 0.9076], ["O", 0.8611, 0.9757, 0.539], ["O", 0.1943, 0.013, 0.0036], ["O", 0.1793, 0.9446, 0.7764], ["O", 0.8963, 0.8814, 0.2954], ["O", 0.1815, 0.3043, 0.7588], ["O", 0.616, 0.0063, 0.8348], ["O", 0.8822, 0.2434, 0.1028], ["Sm", 0.8494, 0.1683, 0.7726], ["Si", 0.9404, 0.6098, 0.4396], ["O", 0.2505, 0.5308, 0.796], ["O", 0.3037, 0.1894, 0.3245], ["O", 0.5072, 0.9622, 0.07], ["O", 0.2155, 0.9582, 0.3719], ["O", 0.3259, 0.9725, 0.614], ["Sm", 0.8474, 0.0895, 0.2612], ["O", 0.6757, 0.9589, 0.2039], ["Si", 0.7627, 0.2875, 0.0476], ["Sm", 0.4082, 0.6517, 0.8017], ["O", 0.2659, 0.4145, 0.5979], ["O", 0.1544, 0.824, 0.566], ["Sm", 0.0283, 0.8996, 0.4421], ["O", 0.346, 0.3768, 0.2059], ["O", 0.8025, 0.7258, 0.1443], ["O", 0.5705, 0.752, 0.1484], ["O", 0.2261, 0.5647, 0.2097], ["Sm", 0.1943, 0.5651, 0.9859], ["O", 0.5161, 0.3362, 0.9823], ["O", 0.6527, 0.9501, 0.6038], ["Si", 0.1095, 0.6318, 0.2538], ["O", 0.8945, 0.1956, 0.434], ["Sm", 0.5397, 0.137, 0.9845], ["O", 0.2958, 0.8754, 0.1813], ["O", 0.7216, 0.2701, 0.3413], ["O", 0.0392, 0.6097, 0.1392], ["O", 0.7626, 0.4269, 0.0542], ["O", 0.6041, 0.6543, 0.503], ["Sm", 0.2254, 0.1878, 0.9181], ["Si", 0.6398, 0.9326, 0.3378], ["Sm", 0.8768, 0.5788, 0.0419], ["Si", 0.3426, 0.5094, 0.2602], ["O", 0.7251, 0.1645, 0.6103], ["Si", 0.6085, 0.8753, 0.1053], ["O", 0.4357, 0.5365, 0.9518], ["O", 0.713, 0.6064, 0.9282], ["O", 0.1097, 0.2684, 0.4571], ["O", 0.5051, 0.2581, 0.2936], ["O", 0.2746, 0.7231, 0.9441], ["Sm", 0.2617, 0.1119, 0.4972], ["Si", 0.6209, 0.8734, 0.8689], ["O", 0.91, 0.4887, 0.4924], ["O", 0.6655, 0.2368, 0.1336], ["Sm", 0.2459, 0.6323, 0.5463], ["O", 0.1326, 0.7706, 0.2857], ["O", 0.687, 0.8638, 0.9889]]}, "run_times": ["r²SCAN and HSE06 on the channel's crystal in our DFT code (4 atoms): 11 s on 16 vCPUs (Intel Xeon).", "melt, quench and vibrations of the glass with PET-MAD, 6 runs (110 atoms): 1,749 to 2,078 s each on 4 vCPUs (AMD EPYC).", "r²SCAN relaxation of the glass in our DFT code, 6 runs (110 atoms): 252 to 716 s each on 16 vCPUs (Intel Xeon).", "levels of the glass in our DFT code, once with HSE06 and twice with dielectric-dependent PBE0, 6 runs (110 atoms): 326 to 575 s each on 16 vCPUs (Intel Xeon).", "melt and quench of the insulator on the channel with PET-MAD, 10 runs (287 atoms): 1,503 to 2,145 s each on 16 vCPUs (AMD EPYC).", "r²SCAN relaxation of the stack in our DFT code, 10 runs (377 atoms): 416 to 1,631 s each on 16 vCPUs (Intel Xeon)."]}